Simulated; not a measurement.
{"formula": "Y6Sn2SbTe3", "space_group": "C2/m", "property": "orbital make-up of the electronic states", "method": {"name": "r²SCAN+rVV10, with Löwdin's projections of the states", "program": "our DFT code", "known_error": "In our tests on 61 crystals, our DFT code and VASP agreed within 0.05 eV on a centre and 1 point on a share nine times in ten, but another choice of orbitals often changes a share by 10 to 60% of itself, and typically moves a centre by 0.1 eV, or by 0.3 for an early metal's d and 0.7 for a metal's p."}, "notes": ["Our DFT code projects the states on free atoms' orbitals, made orthogonal by Löwdin's method, and our own script averages over energy, so counts and shares are approximate.", "A shell's centre is the mean energy of the middle 80% of its filled states, over all its element's atoms, and its marks are the means around their 10% and 90% points. Its count includes its share of the bonds, so a formally empty shell has one too.", "Energies are from the Fermi level, and states are counted down to −17 eV. A shell may have gaps between its marks, so its centre is a mean and needn't be a level. Weight in a distant band can pull a mark far out, and the centre too.", "Densities of states are of both spins, and are converged to about 5%, except beside narrow peaks and in dips. Those at the Fermi level are averaged over about 0.1 eV, so beside a steep edge they take in its tail.", "The rest of the states lies in shells that aren't named, such as most elements' outer s, or in no orbital, as between the atoms. Most metals' empty p shells aren't projected on, so their neighbours' counts and shares take in part of that weight.", "The d shell of Y is wide enough to take in part of the neighbours' states, so its weight in the filled states and at the Fermi level can be too high.", "These states are calculated without spin–orbit coupling, which would split Sb 5p, Sn 5p and Te 5p."], "structure": {"cell": {"a": 19.094, "b": 4.375, "c": 8.763, "beta": 103.32}, "sites": [["Y", "4i", 0.1649, 0, 0.0936], ["Y", "4i", 0.1699, 0, 0.575], ["Y", "4i", 0.4953, 0, 0.7547], ["Sn", "4i", 0.3334, 0, 0.6672], ["Sb", "2a", 0, 0, 0], ["Te", "2c", 0, 0, 0.5], ["Te", "4i", 0.3347, 0, 0.1663]], "relaxed_in": "r²SCAN+rVV10", "starting_structure": "a calculated one from the Alexandria database"}, "values": {"filled_shells": {"Y 4d": {"electrons_per_atom": 2.0, "centre_eV": -2.84, "lower_mark_eV": null, "upper_mark_eV": -0.8}, "Sn 5s": {"electrons_per_atom": 1.4, "centre_eV": -7.39, "lower_mark_eV": -7.8, "upper_mark_eV": -6.1}, "Sn 5p": {"electrons_per_atom": 3.3, "centre_eV": -1.73, "lower_mark_eV": -3.5, "upper_mark_eV": -0.9}, "Sb 5s": {"electrons_per_atom": 1.5, "centre_eV": -9.79, "lower_mark_eV": -10.0, "upper_mark_eV": -9.0}, "Sb 5p": {"electrons_per_atom": 3.9, "centre_eV": -2.84, "lower_mark_eV": -4.3, "upper_mark_eV": -1.8}, "Te 5s": {"electrons_per_atom": 1.7, "centre_eV": -12.41, "lower_mark_eV": -12.7, "upper_mark_eV": -12.0}, "Te 5p": {"electrons_per_atom": 4.6, "centre_eV": -4.08, "lower_mark_eV": -5.1, "upper_mark_eV": -2.8}}, "states_at_the_fermi_level_per_eV_per_atom": 0.2, "mean_states_per_eV_per_atom_in_ranges_from_the_fermi_level": {"−1.5 to 0 eV": 0.38, "−0.3 to 0 eV": 0.18, "0 to 0.3 eV": 0.27, "0 to 1.5 eV": 0.5}, "shares_at_the_fermi_level_percent": {"Y 4d": 78, "Sn 5p": 8, "Te 5p": 6, "Sb 5p": 2, "the rest": 5}, "states_at_the_fermi_level_per_eV_per_atom_of_its_element": {"Y 4d": 0.32, "Sn 5s": 0.001, "Sn 5p": 0.099, "Sb 5s": 0.001, "Sb 5p": 0.055, "Te 5s": 0.002, "Te 5p": 0.046}}, "ground_state": {"method": "r²SCAN+rVV10", "program": "our DFT code", "energy_above_hull_meV_per_atom": 0, "magnetic_order": "none"}, "notes_on_the_results": {"notes": ["Part of Y 4d lies far down, among the s bands, which pull its lower mark down to −7.7 eV, so that isn't given as a value.", "Within 1.5 eV of the Fermi level the density of states, per eV and atom and averaged over about 0.1 eV, is highest (0.92) at the upper end of that range. Within 1.5 eV of the Fermi level it is lowest (0.12) at −0.45 eV."]}, "run_times": {"this_property": ["Our DFT code, r²SCAN+rVV10 single point with density of states (12 atoms, 256 k-points, 2,048-point k-mesh for the density of states): 1.8 min on 16 vCPUs (AMD EPYC)."]}}